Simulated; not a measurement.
{"formula": "PtSO4", "space_group": "Ibam", "property": "electric field gradients and quadrupole couplings", "method": {"name": "r²SCAN+rVV10", "program": "dft", "known_error": "In our tests on 74 crystals, 83 quadrupole couplings of various elements lay typically 10% from the measured ones, and within 25% four times in five, though small ones can be far off."}, "notes": ["The gradients are for atoms at rest. Vzz is the tensor's principal value of largest size. A coupling is the size of eQVzz/h, for the isotope's tabulated quadrupole moment Q (Stone, IAEA, INDC(NDS)-0833, 2021).", "Spin–orbit coupling is left out, which can move the gradients at and beside Pt. In our tests it moved some heavy elements' by next to nothing, and Bi's in Bi₂Se₃ by over half.", "The remaining notes are on the crystal's structure and ground state.", "In our tests on compounds of Rh, Ir, Pd, Pt or Au with oxygen or a halogen, the gap in r²SCAN+rVV10 was typically 30 to 50% narrower than HSE06's, which may itself be too wide."], "caution": "The crystal's structure or ground state is in some doubt; see the notes after the results.", "values": {"sites": {"Pt": {"Vzz_1e21_V_per_m2": null}, "S": {"Vzz_1e21_V_per_m2": 2.51, "asymmetry": 0.14, "isotope": "33S", "quadrupole_coupling_size_MHz": 4.22, "highest_NQR_line_MHz": 2.12}, "O": {"Vzz_1e21_V_per_m2": 14.0, "asymmetry": 0.71, "Vzz_axis": "at 17° to its shortest bond (to S)", "isotope": "17O", "quadrupole_coupling_size_MHz": 8.68, "highest_NQR_line_MHz": 2.41}}}, "structure": {"cell": {"a": 4.067, "b": 8.272, "c": 8.808}, "sites": [["Pt", "4c", 0, 0, 0], ["S", "4b", 0.5, 0, 0.25], ["O", "16k", 0.2057, 0.3904, 0.155]], "relaxed_in": "r²SCAN+rVV10", "starting_structure": "a calculated one from the Open Quantum Materials Database"}, "ground_state": {"method": "r²SCAN+rVV10", "program": "dft", "energy_above_hull_meV_per_atom": 13, "magnetic_order": "none"}, "notes_on_the_results": {"notes": ["In 10²¹ V/m², Vzz comes out as −24.4 (asymmetry 0.12) at Pt. That isn't given as a value, since it's what is left of large parts that cancel, on which our codes have disagreed.", "By Löwdin's projections, O's p orbital along the axis of Vzz holds 1.42 electrons, and the two across it 1.75 each on average. These counts move charge from anions to cations, so they compare only between sites with like neighbours, and to about 0.03 electron. In our tests such counts followed large changes of a gradient, but not always those of about 10%.", "The remaining notes are on the crystal's structure and ground state.", "The crystal lies 13 meV per atom above another structure of this formula, one from OQMD in space group P4_2/m."]}, "run_times": {"this_property": ["r²SCAN+rVV10 single point with electric field gradients (12 atoms, 320 k-points): 17 s on 4 vCPUs (AMD EPYC).", "r²SCAN+rVV10 single point (12 atoms, 320 k-points): 20 s on 4 vCPUs (AMD EPYC).", "Together these used 2.5 vCPU-minutes."]}}